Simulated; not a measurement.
{"material": "amorphous Sb₁₁Ga₁₀S₇₉", "family": "chalcogenide glasses", "design": {"Ge": 0, "As": 0, "Sb": 11, "Si": 0, "Ga": 10, "chalcogens": {"S": 100}}, "nominal_atomic_percent": {"Sb": 11, "Ga": 10, "S": 79.0}, "method": "A learned potential (a NEP fitted to r²SCAN-D3) cooled 16 melts of about 400 atoms from 1400 K at 0.5 K/ps in LAMMPS. The melts were cooled under 0.1 GPa, which was then released. The densities and neighbours are the potential's, at 300 K, over the 16 that stayed amorphous. The mean coordination counts an atom's neighbours, which lie within 1.18 times the sum of the covalent radii. The neighbours are counted in the same way. The rest are means over small cells, which the potential quenched faster. r²SCAN-D3 in the DFT code relaxed the atoms without spin, in a cell whose volume the potential had set, and HSE06 was run on the result. A gap lies between a cell's highest filled and lowest empty levels at Γ. The gap without tail states leaves about four orbitals per hundred atoms out of each band. The formation energy is from the elements' crystals, with no correction. The quench is many orders of magnitude faster than any real melt's, and the glass has no hydrogen or pores, so a deposited film may be denser or lighter. This composition may crystallise or unmix when it is really melted. In tests r²SCAN-D3 lowered the potential's resting cells by 20 to 75 meV/atom, so the potential's structures are approximate. No glass with Sb and without Ge was compared with measurements. In such selenides this potential has given Sb four Se at 2.72 Å, where measured Ge–Ga–Sb–Se glasses have three at 2.58 Å, so this network may be its artefact.", "check_against_measurements": {"summary": "This method's density was compared with 44 bulk chalcogenide glasses. It was 5% low on average and 12% low at worst, and a change between any two was off by 4.4% (root mean square). Between like glasses of one series it did no better than keeping the volume of an atom constant. The error follows the composition, for a reason that is unchecked. Ge–As–Se glasses with at most 25% Ge and at least 60% Se were 6 to 10% too light and GeS₂ 12%, while selenides with 33 to 40% Ge were within 2%, glasses with Ga within about 3%, and tellurides 0 to 5% too light. The number density is the same quantity over the known mean mass, so it has the same errors. No deposited film was compared, and nor was any gap, formation energy or coordination number.", "properties": {"density": {"bar": "met", "least_change_taken_as_resolved": "13%"}, "number density": {"bar": "met", "least_change_taken_as_resolved": "13%"}}}, "density_g_per_cm3": {"mean": 2.899, "standard_error": 0.006}, "atoms_per_nm3": {"mean": 38.213, "standard_error": 0.077}, "formation_energy_ev_per_atom": {"mean": -0.15, "standard_error": 0.005}, "each_glass_density_g_per_cm3": [2.901, 2.895, 2.904, 2.907, 2.929, 2.878, 2.904, 2.948, 2.917, 2.88, 2.907, 2.868, 2.911, 2.866, 2.864, 2.913], "small_cells": {"asked": 6, "relaxed": 6, "with_hse06": 6, "whose_relaxation_ended_early": 0, "with_crystalline_order": 0}, "run_times": ["a learned potential's quench at 0.5 K/ps in LAMMPS, 4 melts to a run, 4 runs (400 atoms): 6,851 to 6,923 s each on 4 vCPUs (AMD EPYC).", "a learned potential's quench of 6 small cells in LAMMPS (78 atoms): 292 s on 4 vCPUs (AMD EPYC).", "r²SCAN-D3 relaxation, 6 runs (78 to 83 atoms): 116 to 448 s each on 16 vCPUs (AMD EPYC, Intel Xeon).", "r²SCAN-D3 single point, 6 runs (78 to 83 atoms): 8 to 14 s each on 16 vCPUs (AMD EPYC).", "HSE06 single point, 6 runs (78 to 83 atoms): 20 to 46 s each on 16 vCPUs (AMD EPYC, Intel Xeon)."]}